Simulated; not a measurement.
{"formula": "Ni3Rh2Pt6", "space_group": "P-1", "property": "relaxed structure and formation energy", "method": {"name": "r²SCAN", "program": "dft", "known_error": "On magnetic metals in our tests, it missed measured formation enthalpies by 0.08 eV per atom and volumes by 2% on average. Its competing phases and elements may have used any of our builds. Put on one zero, their energies agreed within 0.13 meV per atom in nine of ten, but about one magnetic run in fifty ended in another state."}, "notes": ["A learned potential took the relaxation's first steps, and DFT finished it. No distortion of lower symmetry was looked for, except any that an order of spins or orbitals brings, so the crystal may be unstable against one.", "The values with spin–orbit coupling rest on a further run, with no atom moved and the spins started along c. All the others leave it out.", "The hull is built from a list of measured and predicted phases of these elements, in the same method. Most of those were relaxed by a learned potential and then loosely by DFT, which in a few left the potential's cell as it was.", "In our tests the cohesive energies of 22 transition metals missed by 0.4 eV per atom on average, and a compound carries its elements' errors in proportion.", "The states at the Fermi level are averaged over about 0.1 eV.", "A label such as Ni1 counts that element's sites, in the structure's order.", "The formation energy is relative to ferromagnetic fcc Ni, fcc Rh and fcc Pt.", "Our list of phases has no other structure of this formula, so none was compared.", "The magnetic orders were compared without spin–orbit coupling, which is strong on Rh, and can change which is lowest.", "r²SCAN can give a metal moments that are too large, or that the real one lacks, and can choose the wrong order."], "values": {"formation_energy_eV_per_atom": -0.053, "energy_above_hull_meV_per_atom": 49, "cohesive_energy_eV_per_atom": 5.41, "band_gap_eV": 0.0, "states_at_fermi_level_per_eV_per_atom": 0.91, "unenhanced_sommerfeld_coefficient_mJ_per_K2_per_mol_of_atoms": 2.14, "density_g_per_cm3": 16.74, "volume_Å3_per_atom": 14.0, "magnetic_order": "ferromagnetic", "kind_of_order_is_decided_in_this_method": true, "net_moment_μB_per_formula_unit": 7.43, "formation_energy_with_spin_orbit_eV_per_atom": -0.049, "band_gap_with_spin_orbit_eV": 0.0, "states_at_fermi_level_with_spin_orbit_per_eV_per_atom": 1.0, "dimensions_of_bonding": 3, "is_polar": false, "nearest_neighbours_Å": {"Ni–Pt": 2.63, "Ni–Rh": 2.66, "Rh–Pt": 2.67}, "neighbours": {"Ni1": "8 Pt at 2.66 to 2.73 Å, 2 Rh at 2.71 Å and 2 Ni at 2.74 Å [cuboctahedron]", "Ni2": "7 Pt at 2.63 to 2.73 Å, 3 Rh (1 at 2.66, 1 at 2.68 and 1 at 2.69 Å) and 2 Ni at 2.67 and 2.74 Å [cuboctahedron]", "Rh": "4 Ni at 2.66 to 2.71 Å, 1 Rh at 2.66 Å and 7 Pt at 2.67 to 2.81 Å [cuboctahedron]", "Pt1": "2 Rh at 2.67 and 2.71 Å, 6 Pt at 2.68 to 2.75 Å and 4 Ni at 2.69 to 2.73 Å [cuboctahedron]", "Pt2": "3 Ni (1 at 2.63 and 2 at 2.67 Å), 3 Rh (1 at 2.67, 1 at 2.68 and 1 at 2.81 Å) and 6 Pt at 2.71 to 2.79 Å [cuboctahedron]", "Pt3": "4 Ni (2 at 2.66, 1 at 2.72 and 1 at 2.73 Å), 6 Pt at 2.67 to 2.79 Å and 2 Rh at 2.68 and 2.76 Å [cuboctahedron]"}, "lowest_mixture_of_other_formulas": [{"formula": "NiPt2", "space_group": "I4/mmm", "share_of_atoms": 0.818, "formation_energy_eV_per_atom": -0.125, "structure_is_from": "Alexandria"}, {"formula": "Rh", "share_of_atoms": 0.182}], "energy_above_that_mixture_meV_per_atom": 49}, "structure": {"cell": {"a": 4.674, "b": 6.041, "c": 6.053, "alpha": 107.43, "beta": 104.79, "gamma": 96.96}, "sites": [["Ni", "1a", 0, 0, 0], ["Ni", "2i", 0.3646, 0.2771, 0.4578], ["Rh", "2i", 0.1798, 0.6359, 0.7213], ["Pt", "2i", 0.0904, 0.8181, 0.3646], ["Pt", "2i", 0.2748, 0.4474, 0.0999], ["Pt", "2i", 0.4609, 0.0829, 0.8156]], "relaxed_in": "r²SCAN", "before_relaxation": {"source": "a calculated one from the Alexandria database", "space_group": "P-1", "cell": {"a": 4.724, "b": 6.077, "c": 6.106, "alpha": 107.37, "beta": 104.97, "gamma": 97.06}, "sites": [["Ni", "1a", 0, 0, 0], ["Ni", "2i", 0.3628, 0.2764, 0.4565], ["Rh", "2i", 0.1806, 0.6369, 0.7223], ["Pt", "2i", 0.0897, 0.8187, 0.3644], ["Pt", "2i", 0.2747, 0.4487, 0.1001], ["Pt", "2i", 0.4611, 0.0839, 0.8155]]}}, "run_times": {"relaxation_and_ground_state": ["The learned potential PET-OMat, first guess at the structure, which DFT may not use (11 atoms): 8 s on 4 vCPUs (Intel Xeon).", "r²SCAN single point (11 atoms, 80 k-points, spin-polarised): 27 s on 4 vCPUs (AMD EPYC).", "r²SCAN single point, 58 runs: from 13 s (11 atoms, 336 k-points, light settings) to 1.7 min (11 atoms, 336 k-points, spin-polarised, light settings) on 16 vCPUs, summing to 37 min.", "r²SCAN relaxation, 2 runs (spin-polarised, 5 steps): 54 s (11 atoms, 288 k-points) and 69 s (22 atoms, 140 k-points) on 16 vCPUs.", "r²SCAN single point with band energies, 2 runs (11 atoms, 616 k-points, bands at 371 k-points, spin-polarised): 99 s to 6.8 min each on 16 vCPUs.", "r²SCAN single point with density of states (11 atoms, 120 k-points, 960-point k-mesh for the density of states, spin-polarised): 32 s on 16 vCPUs (AMD EPYC).", "r²SCAN+SOC single point with density of states (11 atoms, 120 k-points, 960-point k-mesh for the density of states): 2.7 min on 16 vCPUs (AMD EPYC).", "Together these used 14 vCPU-hours."]}}